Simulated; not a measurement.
{"formula": "Pd4AuSb", "space_group": "C2/m", "property": "plasma frequency and Fermi velocity", "method": {"name": "r²SCAN", "program": "The DFT code and BoltzTraP2 26.3.1", "known_error": "In our tests on 28 metals, its plasma frequencies missed the measured ones by 13% in the median and were mostly too high, most of all in the magnets Fe and FeSn, at 1.7 and 2.6 times the measured."}, "notes": ["BoltzTraP2 interpolated the bands from 1690 irreducible k-points. The sums over the Fermi surface are at 300 K, without spin–orbit coupling. The plasma frequency is Drude's, unscreened. All electrons are taken to have one mean free path λ, which isn't calculated. Correlations that make electrons heavier are left out."], "values": {"plasma_frequency_eV": 5.23, "rms_fermi_velocity_1e5_m_per_s": 6.49, "resistivity_times_mean_free_path_1e-16_ohm_m2": 12.6, "lowest_plasma_frequency_eV": 4.23, "highest_plasma_frequency_eV": 6.03, "resistivity_times_mean_free_path_along_best_axis_1e-16_ohm_m2": 9.75, "resistivity_times_mean_free_path_along_worst_axis_1e-16_ohm_m2": 18.7}, "structure": {"cell": {"a": 8.884, "b": 3.981, "c": 5.82, "beta": 109.09}, "sites": [["Pd", "4i", 0.335, 0, 0.1699], ["Pd", "4i", 0.3335, 0, 0.6661], ["Au", "2a", 0, 0, 0], ["Sb", "2c", 0, 0, 0.5]], "relaxed_in": "r²SCAN", "starting_structure": "a calculated one from the Alexandria database"}, "ground_state": {"method": "r²SCAN", "program": "dft", "energy_above_hull_meV_per_atom": 55, "magnetic_order": "none"}, "notes_on_the_results": {"notes": ["The plasma frequency is 6.03 eV along a, 5.27 along b and 4.23 normal to the ab plane, with a root mean square of 5.23. On their own k-mesh, these sums have 0.40 states per eV and atom at the Fermi level.", "The resistivity times λ is 9.75 × 10⁻¹⁶ Ω m² at 3° from a, 12.1 along b and 18.7 at 3° from the normal to the ab plane, with a harmonic mean of 12.6."]}, "run_times": {"this_property": ["r²SCAN single point with band energies, 6 runs (6 atoms, 480 k-points): from 7 s (bands at 239 k-points) to 29 s (bands at 580 k-points) on 16 vCPUs, summing to 81 s.", "BoltzTraP2, band interpolation and Boltzmann transport, 3 runs (6 atoms, 4 bands): from 7 s (239 irreducible k-points) to 15 s (1,690 irreducible k-points) on 4 vCPUs (Intel Xeon), summing to 32 s.", "Together these used 24 vCPU-minutes."]}}